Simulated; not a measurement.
{"formula": "GeSe", "space_group": "Pnma", "property": "a dopant's or impurity's charge states, levels and formation energy", "of": {"defect": "interstitial W"}, "series": ["Guests between the atoms in GeSe (Pnma)", "W between the atoms in different crystals"], "results": {"r²SCAN+rVV10": {"method": {"name": "r²SCAN+rVV10 supercell at one k-point, searched from several starting structures in PBEsol, corrected for its size, and set against HSE06's band edges", "program": "VASP 6.6.1 for the supercells and the alignment of the band edges, and our DFT code for the host's permittivities, gap in HSE06 and competing phases, with our own scripts for the search, the relaxations and the size correction", "known_error": "As it's run here, against 10 measured levels of interstitials (all in Si or Ge), this method was 0.08 eV off on average, or 7% of the gap (18% at worst), where guessing mid-gap is 27% off. Any that it didn't find in the gap (2) count as at its edge. That passed our mark. As it's run here, against 33 measured levels of 4d and 5d metals on a site (21 in Si or Ge), this method was 0.18 eV off on average, or 14% of the gap (35% at worst), and mostly too high, where guessing mid-gap is 26% off. Any that it didn't find in the gap (5) count as at its edge. That passed our mark. The tests of the method as it's run here weren't blind: the calculation, and our rules for which values count, were refined after results on those cases had been seen, though nothing was fitted to them. Formation energies were checked only for 8 interstitial 3d metals in Si, and were 0.43 eV (16%) from measured ones on average, and mostly too low.", "formation_energies": "They are VASP's, and aren't shifted to our DFT code's, since no repeat in that code gave one. Only one of the host's elements is set by our DFT code's formation energy of the host. VASP's PAW files here are lighter, and on 247 binary compounds such files' formation energies differed from our DFT code's by 2% on average, but by up to 0.6 eV an ion in oxides."}, "values": {"stable_charges": null, "transition_levels": null, "formation_energy_with_fermi_level_at_valence_band_top_eV": null, "formation_energy_with_fermi_level_in_mid_gap_eV": null}}, "HSE06": {"method": {"name": "HSE06 supercell at one k-point, with the atoms relaxed from where r²SCAN+rVV10 left them after a search in PBEsol, and corrected for its size", "program": "Our DFT code, after the semilocal runs in VASP 6.6.1, with our own scripts for the search, the relaxations and the size correction", "known_error": "As it's run here, against 9 measured levels of interstitials (all in Si or Ge), this method was 0.13 eV off on average, or 12% of the gap (28% at worst), where guessing mid-gap is 26% off. Any that it didn't find in the gap (2) count as at its edge. That missed our pass mark, since it lacked over a fifth of the levels. It gave no value for 1 more. As it's run here, against 33 measured levels of 4d and 5d metals on a site (21 in Si or Ge), this method was 0.12 eV off on average, or 10% of the gap (32% at worst), and mostly too high, where guessing mid-gap is 26% off. Any that it didn't find in the gap (6) count as at its edge. That passed our mark. The tests of the method as it's run here weren't blind: the calculation, and our rules for which values count, were refined after results on those cases had been seen, though nothing was fitted to them."}, "values": {"stable_charges": null, "transition_levels": null}}, "DD-RSH-CAM": {"method": {"name": "DD-RSH-CAM supercell at one k-point, with the atoms relaxed from where r²SCAN+rVV10 left them after a search in PBEsol, and corrected for its size", "program": "Our DFT code, after the semilocal runs in VASP 6.6.1, with our own scripts for the search, the relaxations and the size correction", "known_error": "As it's run here, against 9 measured levels of interstitials (all in Si or Ge), this method was 0.23 eV off on average, or 20% of the gap (54% at worst), and mostly too high, where guessing mid-gap is 26% off. Any that it didn't find in the gap (2) count as at its edge. That missed our pass mark, since it lacked over a fifth of the levels. It gave no value for 1 more. As it's run here, against 31 measured levels of 4d and 5d metals on a site (21 in Si or Ge), this method was 0.17 eV off on average, or 13% of the gap (32% at worst), and mostly too high, where guessing mid-gap is 25% off. Any that it didn't find in the gap (6) count as at its edge. That passed our mark. It gave no value for 2 more. The tests of the method as it's run here weren't blind: the calculation, and our rules for which values count, were refined after results on those cases had been seen, though nothing was fitted to them."}, "values": {"stable_charges": null, "transition_levels": null}}}, "explaining_quantities": {"about": "These are for the first supercell, and the charges that came out stable, except those whose energy is only an estimate. Each functional relaxes from the last one's structure, and stops once it's predicted to gain under 8 meV more (16 in r²SCAN, after its first step), so distances may be a few hundredths of an Å off its own minimum, or still the last one's. One k-point can split bonds that should be equal, by as much as 6% for a soft centre in a narrow gap, and so a splitting of that size doesn't show a real distortion. A guest's move off its site may be false too. Orbitals are Kohn–Sham ones at the supercell's one k-point, which misses the band edges, and count from that functional's own valence-band top with no correction for the cell's charge, so they aren't transition levels. The nearest atoms needn't all be bonded.", "host_band_edges_on_r²SCAN+rVV10's_structure_with_the_mean_potentials_aligned": {"r²SCAN+rVV10": {"valence_band_top_eV": 0.0, "conduction_band_bottom_eV": 1.02}, "HSE06": {"valence_band_top_eV": -0.15, "conduction_band_bottom_eV": 1.21}}, "r²SCAN+rVV10": {"moments_and_shares": "within VASP's atomic spheres", "by_charge": {"+3": {"is_settled": false, "nearest_atoms_Å": {"Se": [2.43], "Ge": [2.63, 2.75, 2.92]}, "largest_move_of_a_host_atom_Å": 0.89, "the_cell's_moment_μB": 1, "moment_on_the_guest_μB": 0.72, "highest_filled_orbital": {"eV": -0.03, "percent_on_the_guest": 40}, "lowest_empty_orbital": {"eV": 0.71, "percent_on_the_guest": 49}}, "+2": {"is_settled": false, "nearest_atoms_Å": {"Ge": [2.53, 2.64, 2.65, 2.7]}, "largest_move_of_a_host_atom_Å": 0.86, "the_cell's_moment_μB": 2, "highest_filled_orbital": {"eV": 0.2, "percent_on_the_guest": 43}, "lowest_empty_orbital": {"eV": 0.77, "percent_on_the_guest": 48}}, "+1": {"is_settled": false, "nearest_atoms_Å": {"Ge": [2.53, 2.6, 2.6], "Se": [2.57, 2.65]}, "largest_move_of_a_host_atom_Å": 0.86, "the_cell's_moment_μB": 1, "moment_on_the_guest_μB": 0.73, "highest_filled_orbital": {"eV": 0.33, "percent_on_the_guest": 50}, "lowest_empty_orbital": {"eV": 1.0, "percent_on_the_guest": 47}}, "-3": {"is_settled": false, "nearest_atoms_Å": {"Se": [2.53, 2.58], "Ge": [2.54, 2.56, 2.56, 2.67]}, "largest_move_of_a_host_atom_Å": 1.09, "the_cell's_moment_μB": 1, "moment_on_the_guest_μB": 0.73, "highest_filled_orbital": {"eV": 0.29, "percent_on_the_guest": 16}, "lowest_empty_orbital": {"eV": 0.8, "percent_on_the_guest": 44}}, "-4": {"is_settled": false, "nearest_atoms_Å": {"Ge": [2.54, 2.63], "Se": [2.54, 2.59]}, "largest_move_of_a_host_atom_Å": 1.17, "the_cell's_moment_μB": 0, "highest_filled_orbital": {"percent_on_the_guest": 47}, "lowest_empty_orbital": {"eV": 1.03, "percent_on_the_guest": 31}}}}, "HSE06": {"moments_and_shares": "Hirshfeld's and Voronoi's, in our DFT code", "by_charge": {"+3": {"is_settled": false, "nearest_atoms_Å": {"Ge": [2.59, 2.6, 3.12], "Se": [2.58, 2.58, 2.6]}, "largest_move_of_a_host_atom_Å": 0.85, "the_cell's_moment_μB": 3, "moment_on_the_guest_μB": 2.13, "highest_filled_orbital": {"eV": -0.29, "percent_on_the_guest": 19}, "lowest_empty_orbital": {"percent_on_the_guest": 31}}, "+2": {"is_settled": false, "nearest_atoms_Å": {"Se": [2.56, 2.58], "Ge": [2.56, 2.64, 2.67, 2.67]}, "largest_move_of_a_host_atom_Å": 0.86, "the_cell's_moment_μB": 2, "moment_on_the_guest_μB": 1.38, "highest_filled_orbital": {"eV": 0.11, "percent_on_the_guest": 24}, "lowest_empty_orbital": {"eV": 1.22, "percent_on_the_guest": 28}}, "+1": {"is_settled": false, "nearest_atoms_Å": {"Ge": [2.54, 2.59, 2.59], "Se": [2.54, 2.56, 2.64]}, "largest_move_of_a_host_atom_Å": 0.86, "the_cell's_moment_μB": 1, "moment_on_the_guest_μB": 0.73, "highest_filled_orbital": {"eV": 0.33, "percent_on_the_guest": 34}, "lowest_empty_orbital": {"eV": 1.46, "percent_on_the_guest": 24}}, "-3": {"is_settled": false, "nearest_atoms_Å": {"Se": [2.54, 2.56], "Ge": [2.53, 2.57, 2.58, 2.66]}, "largest_move_of_a_host_atom_Å": 1.1, "the_cell's_moment_μB": 1, "moment_on_the_guest_μB": 0.75, "highest_filled_orbital": {"eV": 0.31, "percent_on_the_guest": 10}, "lowest_empty_orbital": {"eV": 1.24, "percent_on_the_guest": 25}}, "-4": {"is_settled": false, "nearest_atoms_Å": {"Ge": [2.53, 2.63], "Se": [2.54, 2.58]}, "largest_move_of_a_host_atom_Å": 1.17, "the_cell's_moment_μB": 0, "highest_filled_orbital": {"eV": 0.45, "percent_on_the_guest": 34}, "lowest_empty_orbital": {"eV": 1.46, "percent_on_the_guest": 16}}}}, "DD-RSH-CAM": {"moments_and_shares": "Hirshfeld's and Voronoi's, in our DFT code", "by_charge": {"+3": {"is_settled": false, "nearest_atoms_Å": {"Ge": [2.6, 2.62, 3.06], "Se": [2.58, 2.58, 2.59]}, "largest_move_of_a_host_atom_Å": 0.85, "the_cell's_moment_μB": 3, "moment_on_the_guest_μB": 2.14, "highest_filled_orbital": {"eV": -0.29, "percent_on_the_guest": 12}, "lowest_empty_orbital": {"eV": 1.23, "percent_on_the_guest": 29}}, "+2": {"is_settled": false, "nearest_atoms_Å": {"Se": [2.57], "Ge": [2.57, 2.65, 2.68, 2.69]}, "largest_move_of_a_host_atom_Å": 0.86, "the_cell's_moment_μB": 2, "moment_on_the_guest_μB": 1.42, "highest_filled_orbital": {"eV": 0.11, "percent_on_the_guest": 16}, "lowest_empty_orbital": {"eV": 1.2, "percent_on_the_guest": 26}}, "+1": {"is_settled": false, "nearest_atoms_Å": {"Ge": [2.6, 2.6], "Se": [2.53, 2.56, 2.64]}, "largest_move_of_a_host_atom_Å": 0.85, "the_cell's_moment_μB": 1, "moment_on_the_guest_μB": 0.76, "highest_filled_orbital": {"eV": 0.33, "percent_on_the_guest": 33}, "lowest_empty_orbital": {"eV": 1.42, "percent_on_the_guest": 23}}, "-3": {"is_settled": false, "nearest_atoms_Å": {"Se": [2.54, 2.56], "Ge": [2.57, 2.59, 2.67]}, "largest_move_of_a_host_atom_Å": 1.08, "the_cell's_moment_μB": 1, "moment_on_the_guest_μB": 0.79, "highest_filled_orbital": {"eV": 0.33, "percent_on_the_guest": 10}, "lowest_empty_orbital": {"eV": 1.23, "percent_on_the_guest": 24}}}}}, "structure": {"host": {"relaxed_in": "r²SCAN+rVV10", "relaxed_by": "our DFT code", "cell": {"a": 10.967, "b": 3.797, "c": 4.549}, "sites": [["Ge", "4c", 0.1245, 0.25, 0.1161], ["Se", "4c", 0.3517, 0.25, 0.9891]], "starting_structure": "a measured one from the Crystallography Open Database"}, "defect_in_r²SCAN+rVV10": {"supercell_vectors_Å": [[0.0, -3.797, -9.098], [0.0, -11.391, 0.0], [-10.967, 0.0, -4.549]], "the_16_nearest_atoms_from_the_guest_by_charge_Å": {"+3, not settled": [["Se", 2.31, -0.16, -0.69], ["Se", -1.37, -1.97, -0.39], ["Se", -1.42, 2.04, -0.37], ["Ge", -1.23, 0.09, 2.23], ["Ge", -0.77, 0.73, -2.4], ["Ge", 1.78, 1.86, 0.97], ["Ge", 1.71, -2.11, 1.07], ["Se", -3.66, 0.0, 1.83], ["Ge", -0.96, -3.61, 1.89], ["Ge", 1.94, 1.73, -3.36], ["Se", -3.17, 0.02, -2.89], ["Se", 2.14, 3.73, -0.62], ["Se", -1.16, -1.83, 3.77], ["Ge", 1.83, -2.01, -3.44], ["Ge", -0.84, -3.73, -2.22], ["Se", -1.16, 1.95, 3.83]], "+2, not settled": [["Se", -1.45, -1.97, -0.52], ["Ge", -1.32, 0.07, 2.16], ["Se", -1.45, 2.05, -0.42], ["Se", 2.36, -0.07, -0.99], ["Ge", 1.84, 1.73, 0.74], ["Ge", -0.72, 0.75, -2.44], ["Ge", 1.75, -1.9, 0.76], ["Se", -3.72, -0.03, 1.61], ["Ge", -1.08, -3.66, 1.82], ["Ge", 1.86, 1.79, -3.46], ["Se", 2.07, 3.73, -0.69], ["Se", -1.3, -1.85, 3.69], ["Se", -3.19, 0.01, -2.96], ["Ge", 1.76, -1.99, -3.5], ["Se", 1.96, -0.1, 3.94], ["Se", -1.3, 1.93, 3.75]], "+1, not settled": [["Ge", -1.34, 0.06, 2.12], ["Se", -1.46, -2.0, -0.49], ["Ge", 1.76, 1.72, 0.6], ["Se", -1.47, 2.05, -0.5], ["Ge", 1.75, -1.81, 0.64], ["Ge", -0.67, 0.68, -2.42], ["Se", 2.38, -0.01, -1.18], ["Se", -3.73, -0.01, 1.54], ["Ge", -1.07, -3.64, 1.73], ["Ge", 1.86, 1.77, -3.41], ["Se", -1.34, -1.88, 3.64], ["Se", 1.89, -0.08, 3.89], ["Se", -3.18, -0.03, -2.98], ["Se", 2.05, 3.77, -0.77], ["Ge", 1.74, -1.97, -3.51], ["Se", -1.33, 1.91, 3.73]], "-3, not settled": [["Se", 2.03, -0.12, -1.5], ["Se", -1.65, -1.87, -0.41], ["Ge", 1.53, -1.33, 1.53], ["Ge", -1.38, 0.02, 2.15], ["Ge", 1.37, 1.95, 0.94], ["Se", -1.36, 2.18, -0.21], ["Ge", -0.66, 0.37, -2.56], ["Ge", 0.95, -1.52, -3.39], ["Se", -3.79, 0.1, 1.72], ["Se", 1.82, -0.19, 3.75], ["Ge", -1.18, -3.62, 1.77], ["Ge", -0.21, 3.71, 1.99], ["Ge", 1.81, 1.84, -3.4], ["Se", 1.83, -3.78, -0.75], ["Ge", -0.71, 2.96, -3.03], ["Se", -1.21, 1.93, 3.65]], "-4, not settled": [["Ge", -1.35, 0.03, 2.12], ["Ge", 1.29, 1.94, 0.97], ["Se", -1.61, -1.9, -0.42], ["Se", 2.04, -0.11, -1.51], ["Ge", 1.49, -1.42, 1.5], ["Se", -1.35, 2.19, -0.27], ["Ge", -0.59, 0.3, -2.55], ["Ge", 1.05, -1.54, -3.39], ["Se", -3.76, 0.1, 1.67], ["Se", 1.79, -0.23, 3.73], ["Ge", -1.16, -3.6, 1.8], ["Ge", -0.3, 3.71, 1.94], ["Ge", -0.66, 2.89, -2.98], ["Ge", 1.84, 1.86, -3.37], ["Se", 1.88, -3.77, -0.79], ["Se", -1.24, 1.95, 3.62]]}}}, "notes": {"on all the methods": ["Charges from +4 to −4 were calculated, in a supercell of 48 atoms whose images lie 9.9 Å apart. There, at one mean-value k-point, away from Γ, VASP relaxed 47 defect structures with PBEsol, and then, with r²SCAN+rVV10, the best at each charge that the defect held. A relaxation stops, often at its first step in the second functional, once it is predicted to gain under 4 meV more in the first or 8 meV in the second (16 after its first step), and that gain is counted. One that runs out of steps may have up to 50 meV left. The size correction (after Kumagai and Oba) uses a static permittivity of 17 to 22 by axis.", "Only its likeliest places were calculated, so a lower one may have been missed.", "A guest that takes a host atom's site, and leaves that atom between the others, can count as this defect too, but the search often misses such forms. The values aren't compared with those of the two as separate defects, which may cost less.", "Only the nearest neighbours are listed, so longer bonds may be left out.", "Every value leaves out spin–orbit coupling, which in r²SCAN+rVV10 narrows the host's gap by 0.02 eV (2%). It is strong in the 5d shell of W, so any level or spin that involves that shell is less sure.", "The host was relaxed with its symmetry kept. On a coarser k-mesh that both codes took, VASP's gap with the supercell's PAW files differs from our DFT code's in HSE06 by −0.004 eV (−0.3%), and in DD-RSH-CAM by +0.037 eV (+2.8%).", "DD-RSH-CAM's share of exact exchange comes from the electronic permittivity in r²SCAN, and wasn't made self-consistent. Fitted to the screening in the random-phase approximation on r²SCAN's bands, its inverse range is 1.23 Å⁻¹.", "The search can miss a lower structure. In the quickest 59 settled defects of a random sample, twelve further random starting structures at each charge that they held lowered the least energy at some Fermi level by over 0.1 eV in 8, in r²SCAN's first supercell, and by up to 1.3 eV (26% of that gap). This record's search had no such random structures.", "These energies are the first supercell's alone, at one k-point. ", "To scale any error here, 0.1 eV is 7.4% of this crystal's gap in HSE06. The tests and other runs of ours that the methods' notes cite mostly used earlier builds of the programs."], "on r²SCAN+rVV10": ["The band edges are HSE06's, by our DFT code, 1.4 eV apart, with the top placed by VASP. Aligned by the mean electrostatic potential, HSE06's valence-band top lies 0.15 eV below r²SCAN+rVV10's, and its conduction-band bottom 0.19 eV above r²SCAN+rVV10's, whose gap is 1.02 eV with the supercell's settings. Unless it is said below, a deep level stays put while those edges move, so its depth changes by that edge's shift.", "The defect's levels aren't settled, since at a charge of +2, 0, −2 and −4 a rearrangement reached the far half of the cell. Started from the same rearrangement, the perfect supercell gains nothing that matters in PBEsol, so the rearrangement is the defect's own, and reaches too far for this cell.", "The study goes on without counting those runs of the defect, so none of the numbers below is settled. As the Fermi level rises through the gap, the defect's charge goes from +3 to +2, then +1, then −3, then −4. (+3/+2) lies 0.24 eV above the valence-band top and 1.12 eV below the conduction-band bottom. (+2/+1) lies 0.47 eV above the valence-band top and 0.89 eV below the conduction-band bottom. (+1/−3) lies 0.87 eV above the valence-band top and 0.48 eV below the conduction-band bottom.", "These energies put the crystal 12 meV per atom above its competing phases of other formulas, which is within the functional's error, so it is taken as level with them, which narrows the chemical potentials' range or fixes them.", "At a charge of −2 the defect can capture an electron from the conduction-band bottom, which frees 0.81 eV. Its luminescence isn't settled, since its levels aren't, so these numbers are only for information. The atoms then rearrange, by 39.5 amu^½ Å in mass-weighted distance, and give 1.06 eV to phonons, which is more than that, so it gives off no light. Of that relaxation, 0.12 eV is the correction for the cell's size, mostly for the ions' polarisation beyond it. The motion and its forces are only those within the cell. An atom moves by 1.5 Å or more, even to the nearest copy of the final structure. By the forces that set off that motion, the phonons' mean energy is 5 meV, and so the Huang–Rhys factor is 207. The two states' parabolas cross 0.01 eV up, which is the classical barrier to capture without light. Any error in HSE06's gap passes into these energies. This capture is at the level (−2/−3), 0.54 eV above the valence-band top and 0.81 eV below the conduction-band bottom. That isn't among the levels above, since the state at a charge of −2 misses being stable by 0.33 eV where it comes nearest. In that state, it has 3 Se at 2.37 to 2.58 Å and 4 Ge at 2.50 to 2.66 Å, and one Ge atom has moved 1.0 Å off its site.", "At a charge of +4, +2, 0, −1, −2 and −4 at least one starting structure didn't settle, or moved atoms too far out for this cell, and is left out. Where W has a partly filled d or f shell, its levels are less sure, since r²SCAN misplaces such a shell. The spin isn't settled, since with three unpaired electrons the charge of +3 lies only about 0.09 eV higher than with one; and with no unpaired electrons the charge of +2 lies only about 0.06 eV higher than with two; and with three unpaired electrons the charge of +1 lies only about 0.13 eV higher than with one; and with two unpaired electrons the charge of −4 lies only about 0.13 eV higher than with none. That near the valence-band top, and at so high a charge, (+3/+2) may not lie in the gap at all, given the error of the correction for the cell's size. That near the conduction-band bottom, and at so high a charge, (−3/−4) may not lie in the gap at all, given the error of the correction for the cell's size. The search stops at a charge of −4, though the defect may have room for more electrons. So a level may be missing, and the formation energy too high where the Fermi level is high.", "These further numbers aren't settled. States at a charge of +2, 0, −2 and −4 aren't counted, since a rearrangement reached the far half of the cell. If they are counted, then by r²SCAN+rVV10's own states, at +4, +3, +2, +1, 0, −1, −2, −3 and −4, (+3/+2) lies 0.04 eV above the valence-band top, (+2/+1) lies 0.66 eV above the valence-band top, (+1/0) lies 0.66 eV below the conduction-band bottom, (0/−2) lies 0.60 eV below the conduction-band bottom, (−2/−4) lies 0.09 eV below the conduction-band bottom and the uncounted state at a charge of −4 misses being stable by 0.55 eV.", "The chemical potentials rest on energies at 0 K in r²SCAN+rVV10, by our DFT code, of the elements, the host and any competing phases, each relaxed within its symmetry and searched for lower magnetic states in small cells. Those phases were picked from lists of known and predicted crystals by earlier calculations and learned potentials' estimates, so one may have been missed. Unmeasured cells that seem to be only the host with a little of the guest weren't counted."], "on HSE06": ["The defect's levels aren't settled, since at a charge of +2, 0, −2 and −4 a rearrangement reached the far half of the cell. Started from the same rearrangement, the perfect supercell gains nothing that matters in PBEsol, so the rearrangement is the defect's own, and reaches too far for this cell. The study goes on without counting those runs of the defect, so none of the numbers below is settled.", "Our DFT code then relaxed the perfect cell and 19 of the defect's structures in HSE06, on the same lattice but without dispersion forces. The perfect cell's atoms moved by up to 0.01 Å, which gained 0.01 eV, and the defect's structures were given the same moves beforehand. The valence-band top and the gap of 1.37 eV are HSE06's by our DFT code for the crystal's own cell, whose atoms were relaxed likewise, but on a k-mesh and with its symmetry kept. That widened the gap by 0.01 eV.", "At each structure's end our DFT code searched for a lower electronic state, with the net spin free. The atoms were held in that search, so it can miss a state that is lower only once they have moved. For the states that count it found none more than 0.03 eV lower.", "As the Fermi level rises through the gap, the defect's charge goes from +3 to +2, then +1, then −3, then −4. (+3/+2) lies 0.36 eV above the valence-band top and 1.01 eV below the conduction-band bottom. (+2/+1) lies 0.54 eV above the valence-band top and 0.82 eV below the conduction-band bottom. (+1/−3) lies 0.95 eV above the valence-band top and 0.42 eV below the conduction-band bottom.", "The defect's own relaxation in HSE06 gained 0.04 eV at +4, 0.19 eV at +3, 0.04 eV at +2, 0.03 eV at +1, 0.05 eV at 0, 0.04 eV at −1, 0.03 eV at −2, 0.06 eV at −3 and 0.06 eV at −4.", "At a charge of +2 the defect can capture an electron from the conduction-band bottom, which frees 0.82 eV. Its luminescence isn't settled, since its levels aren't, so these numbers are only for information. The atoms then move, by 3.4 amu^½ Å in mass-weighted distance, and give 0.21 eV to phonons, so the emission peaks at 0.61 eV. Of that relaxation, 0.04 eV is the correction for the cell's size, mostly for the ions' polarisation beyond it. The motion and its forces are only those within the cell. By the forces that set off that motion, the phonons' mean energy is 19 meV, and so the Huang–Rhys factor is 11. That makes the band 0.15 eV wide at half its height in the cold, and 0.25 eV at 300 K. The two states' parabolas cross 0.44 eV up, which is the classical barrier to capture without light. Any error in HSE06's gap passes into these energies.", "At a charge of +4, +2, 0, −1, −2 and −4 at least one starting structure didn't settle, or moved atoms too far out for this cell, and is left out. Where W has a partly filled d or f shell, its levels are less sure, since its starting structures and spins come from semilocal functionals, and a hybrid too can misplace such a shell. That near the conduction-band bottom, and at so high a charge, (−3/−4) may not lie in the gap at all, given the error of the correction for the cell's size. The search stops at a charge of −4, though the defect may have room for more electrons. So a level may be missing where the Fermi level is high.", "These further numbers aren't settled. States at a charge of +2, 0, −2 and −4 aren't counted, since a rearrangement reached the far half of the cell before the hybrid's own relaxation. If they are counted, then by HSE06's own states, at +4, +3, +2, +1, 0, −1, −2, −3 and −4, (+3/+2) lies 0.15 eV above the valence-band top, (+2/+1) lies 0.61 eV below the conduction-band bottom, (+1/−2) lies 0.55 eV below the conduction-band bottom, (−2/−3) lies 0.01 eV below the conduction-band bottom, the uncounted state at a charge of 0 misses being stable by 0.08 eV and the uncounted state at a charge of −4 misses being stable by 0.60 eV."], "on DD-RSH-CAM": ["The defect's levels aren't settled, since at a charge of +2, 0, −2 and −4 a rearrangement reached the far half of the cell. Started from the same rearrangement, the perfect supercell gains nothing that matters in PBEsol, so the rearrangement is the defect's own, and reaches too far for this cell. The study goes on without counting those runs of the defect, so none of the numbers below is settled.", "Our DFT code then relaxed the perfect cell and 19 of the defect's structures in DD-RSH-CAM, on the same lattice but without dispersion forces. The perfect cell's atoms moved by up to 0.01 Å, which gained 0.01 eV, and the defect's structures were given the same moves beforehand. The valence-band top and the gap of 1.31 eV are DD-RSH-CAM's by our DFT code for the crystal's own cell, whose atoms were relaxed likewise, but on a k-mesh and with its symmetry kept. That hardly changed the gap. DD-RSH-CAM's share of exact exchange falls from 100% at short range to 8% at long range, which is the inverse of the crystal's electronic permittivity, and is half way between at 0.4 Å.", "At each structure's end our DFT code searched for a lower electronic state, with the net spin free. The atoms were held in that search, so it can miss a state that is lower only once they have moved. For the states that count it found none more than 0.03 eV lower.", "As the Fermi level rises through the gap, the defect's charge goes from +3 to +2, then +1, then −3. (+3/+2) lies 0.36 eV above the valence-band top and 0.94 eV below the conduction-band bottom. (+2/+1) lies 0.54 eV above the valence-band top and 0.76 eV below the conduction-band bottom. (+1/−3) lies 0.94 eV above the valence-band top and 0.36 eV below the conduction-band bottom. It takes more than one electron at once (negative U), and there the charge 0 lies 0.14 eV higher, −1 lies 0.04 eV higher and −2 lies 0.43 eV higher.", "That puts (+3/+2) 1.12 eV, (+2/+1) 0.89 eV, (+1/−3) 0.48 eV and (−3/−4) 0.10 eV below HSE06's conduction-band bottom.", "The defect's own relaxation in DD-RSH-CAM gained 0.04 eV at +4, 0.19 eV at +3, 0.04 eV at +2, 0.03 eV at +1, 0.03 eV at 0, 0.02 eV at −1, 0.03 eV at −2, 0.04 eV at −3 and 0.05 eV at −4.", "At a charge of +2 the defect can capture an electron from the conduction-band bottom, which frees 0.76 eV. Its luminescence isn't settled, since its levels aren't, so these numbers are only for information. The atoms then move, by 3.5 amu^½ Å in mass-weighted distance, and give 0.21 eV to phonons, so the emission peaks at 0.56 eV. Of that relaxation, 0.04 eV is the correction for the cell's size, mostly for the ions' polarisation beyond it. The motion and its forces are only those within the cell. By the forces that set off that motion, the phonons' mean energy is 19 meV, and so the Huang–Rhys factor is 11. That makes the band 0.15 eV wide at half its height in the cold, and 0.25 eV at 300 K. The two states' parabolas cross 0.37 eV up, which is the classical barrier to capture without light. Any error in DD-RSH-CAM's gap passes into these energies.", "At a charge of +4, +2, 0, −1, −2 and −4 at least one starting structure didn't settle, or moved atoms too far out for this cell, and is left out. Where W has a partly filled d or f shell, its levels are less sure, since its starting structures and spins come from semilocal functionals, and a hybrid too can misplace such a shell.", "These further numbers aren't settled. States at a charge of +2, 0, −2 and −4 aren't counted, since a rearrangement reached the far half of the cell before the hybrid's own relaxation. If they are counted, then by DD-RSH-CAM's own states, at +4, +3, +2, +1, 0, −1, −2, −3 and −4, (+3/+2) lies 0.21 eV above the valence-band top, (+2/+1) lies 0.61 eV below the conduction-band bottom, (+1/−2) lies 0.50 eV below the conduction-band bottom, the uncounted state at a charge of 0 misses being stable by 0.09 eV and the uncounted state at a charge of −4 misses being stable by 0.63 eV."]}, "run_times": ["HSE06 single point, with a search for lower states, in our DFT code, 2 runs (48 to 49 atoms): 153 to 522 s each on 8 vCPUs (AMD EPYC).", "HSE06 relaxation, with a search for lower states, in our DFT code, 21 runs (48 to 49 atoms): 379 to 3,575 s each on 8 vCPUs (AMD EPYC, Intel Xeon).", "HSE06 band edges of the host in our DFT code, 2 runs (8 atoms): 10 to 13 s each on 16 vCPUs (AMD EPYC).", "HSE06 relaxation of the host's own cell in our DFT code (8 atoms): 38 s on 8 vCPUs (Intel Xeon).", "DD-RSH-CAM single point, with a search for lower states, in our DFT code, 2 runs (48 to 49 atoms): 207 to 636 s each on 8 vCPUs (AMD EPYC, Intel Xeon).", "DD-RSH-CAM relaxation, with a search for lower states, in our DFT code, 21 runs (48 to 49 atoms): 141 to 3,434 s each on 8 vCPUs (AMD EPYC, Intel Xeon).", "DD-RSH-CAM band edges of the host in our DFT code, 2 runs (8 atoms): 14 to 18 s each on 16 vCPUs (AMD EPYC).", "DD-RSH-CAM relaxation of the host's own cell in our DFT code (8 atoms): 96 s on 8 vCPUs (Intel Xeon)."]}